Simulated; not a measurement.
{"formula": "LaRhPdSnSb", "space_group": "P4/nmm", "property": "optical response and colour of a metal", "method": {"name": "r²SCAN", "program": "dft", "known_error": "In our tests on 21 metals, its reflectance near 633 nm missed the measured one by 4 percentage points in the median, but by 19 to 28 in copper, TiN and AuAl₂, and in an earlier test by 38 in VN."}, "notes": ["The spectrum is that of independent particles, without local fields or spin–orbit coupling. The free electrons' damping isn't calculated, but taken as 0.1 eV. The transitions between bands are smeared by 0.1 eV, and their lifetimes, which would smooth peaks and dips, are left out.", "A reflectance is a flat surface's at normal incidence, and the colour is that of its mirror reflection in daylight. They and ε are means over polarisations. The film is free-standing and has that mean ε, and the sunlight is AM1.5G. The sphere is far smaller than the wavelength, and a value for a range is a mean over photon energy. The dip is the lowest clear local minimum from 390 to 750 nm, and its place is only rough.", "r²SCAN misplaces the f levels of La, so the transitions from or to them are unreliable.", "The lowest plasmon is taken as the first energy at which ε₁ rises through zero with an ε₂ under 2, or under 5 if that zero is sharp. The strongest peak of energy loss can lie far higher. Over 8 eV ε₁ often grazes zero, so the plasmon can be many eV wide, and another zero could have counted. Its energy hasn't been tested against measurement."], "values": {"unscreened_plasma_energy_of_free_electrons_eV": 4.45, "least_unscreened_plasma_energy_over_polarisations_eV": 3.46, "polarisation_of_plasmon_and_onset": "across c", "lowest_plasmon_eV": 12.92, "interband_onset_eV": null, "reflectance_percent": {"450 nm": 38, "550 nm": 40, "633 nm": 43, "650 nm": 45}, "permittivity_at_633_nm": {"ε1": -0.07, "ε2": 9.7}, "dip_in_reflectance": {"wavelength_nm": 390, "reflectance_percent": 33}, "interband_ε2": {"0.5 eV": 56, "0.75 eV": 31, "1 eV": 23, "1.25 eV": 17, "1.5 eV": 12, "2 eV": 9.5, "3 eV": 8.3, "5 eV": 7.6}, "plasmonic_quality_−ε1/ε2_at_633_nm": 0.01, "colour_CIELAB": {"L*": 70, "a*": 1, "b*": 3, "C*": 3}, "sunlight_absorbed_by_an_opaque_piece_percent": 46, "daylight_through_a_10_nm_film_percent": 40, "width_of_hyperbolic_range_eV": 0.0, "absorption_of_a_small_sphere_in_water_um2_per_um3": {"400 to 700 nm": 21, "700 to 1350 nm": 8.7}, "mean_interband_ε2_from_800_to_2500_nm": 25}, "structure": {"origin_choice": 2, "cell": {"a": 4.565, "c": 10.671}, "sites": [["La", "2c", 0.25, 0.25, 0.2443], ["Rh", "2c", 0.25, 0.25, 0.6249], ["Pd", "2a", 0.75, 0.25, 0], ["Sn", "2b", 0.75, 0.25, 0.5], ["Sb", "2c", 0.25, 0.25, 0.8641]], "relaxed_in": "r²SCAN", "starting_structure": "a calculated one from the Open Quantum Materials Database"}, "ground_state": {"method": "r²SCAN", "program": "dft", "energy_above_hull_meV_per_atom": 7, "magnetic_order": "none"}, "notes_on_the_results": {"notes": ["The free electrons' plasma energy is 4.45 eV (4.9 across c and 3.5 along c). The plasmon is given for light polarised across c, where the crystal conducts best. That polarisation's ε₁ first rises through zero at 1.86 eV, but with an ε₂ of 11 that is too damped to count as a plasmon. The lowest zero that is sharp, or has little loss, is the plasmon at 12.92 eV.", "Up to 8 eV, the mean ε₂ of the transitions between bands has a local peak of 10 at 3.6 eV. For light polarised across c, the ε₂ of the transitions between bands is already over 1 at 0.3 eV, the lowest energy that is looked at, so no onset is given. A clear window, in which it stays under 1 just above the plasmon, is looked for only where the plasmon lies under 5 eV.", "At 633 nm, by axis, ε is 1.2 + 10i across c and −2.5 + 8.2i along c. Depending on the polarisation, it reflects 41% across c and 47% along c, a contrast of 6 points.", "The absorption of a small sphere of it in water has no strong, clear peak between 0.5 and 5 eV, but rises to 50 μm² per μm³ by 5 eV. The sphere's plasmon needs ε₁ near −3.5 and a small ε₂.", "From 5.92 eV to 6.56 eV, ε₁ is negative for one polarisation and positive for another, and that is the widest of several such stretches. But to count as hyperbolic it has to be larger in size than ε₂ in both, and no such range is 0.05 eV wide. Within that stretch it comes nearest at 6.26 eV, where ε is 0.63 + 7.9i across c and −0.60 + 7.4i along c."]}, "run_times": {"this_property": ["r²SCAN single point with independent-particle optics (10 atoms, 256 k-points, 128-point k-mesh for the optics, 185 bands, k·p interpolation between the k-points): 2.0 min on 4 vCPUs (AMD EPYC)."]}}